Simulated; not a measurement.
{"formula": "C7H12ClO6P", "space_group": "P-1", "property": "band gap", "method": {"name": "HSE06, without phonons or spin–orbit coupling, but for the values that name the coupling", "program": "dft", "known_error": "In our tests on crystals of molecules or rare-gas atoms, HSE06's gap was 2 to 4.6 eV narrower than our G₀W₀'s and 3.8 narrower than one measured band gap, though 0.3 above one edge of absorption."}, "notes": ["Coordinates of k are in the reciprocal axes of the conventional cell."], "values": {"band_gap_eV": 5.3, "gap_type": "indirect", "valence_top_at": "zone-boundary point k = (0.5, 0.5, 0)", "conduction_bottom_at": "zone-boundary point k = (0.5, 0, 0)", "least_direct_gap_eV": 5.34, "least_direct_gap_at": "zone-boundary point k = (0.5, 0, 0)", "band_gap_with_spin_orbit_eV": 5.3}, "structure": {"cell": {"a": 7.374, "b": 8.39, "c": 8.836, "alpha": 71.25, "beta": 80.5, "gamma": 70.86}, "sites": [["C", "2i", 0.073, 0.1861, 0.0514], ["C", "2i", 0.1516, 0.9836, 0.2978], ["C", "2i", 0.1487, 0.6862, 0.3542], ["C", "2i", 0.1891, 0.1201, 0.3295], ["C", "2i", 0.2574, 0.1073, 0.4782], ["C", "2i", 0.3501, 0.3708, 0.0743], ["C", "2i", 0.3623, 0.2657, 0.6086], ["H", "2i", 0.0355, 0.7342, 0.2721], ["H", "2i", 0.0766, 0.757, 0.9791], ["H", "2i", 0.1676, 0.1765, 0.9441], ["H", "2i", 0.1111, 0.5973, 0.4659], ["H", "2i", 0.2859, 0.6218, 0.3005], ["H", "2i", 0.2425, 0.5832, 0.7261], ["H", "2i", 0.2416, 0.3192, 0.6854], ["H", "2i", 0.316, 0.4843, 0.9689], ["H", "2i", 0.33, 0.7379, 0.6558], ["H", "2i", 0.4502, 0.3548, 0.5633], ["H", "2i", 0.4115, 0.4004, 0.163], ["H", "2i", 0.4452, 0.1347, 0.674], ["P", "2i", 0.1352, 0.309, 0.1647], ["O", "2i", 0.0178, 0.5295, 0.8122], ["O", "2i", 0.0939, 0.0081, 0.1554], ["O", "2i", 0.1711, 0.8294, 0.4003], ["O", "2i", 0.2835, 0.9809, 0.5979], ["O", "2i", 0.2898, 0.259, 0.4697], ["O", "2i", 0.3642, 0.611, 0.7049], ["Cl", "2i", 0.4689, 0.8016, 0.9886]], "relaxed_in": "r²SCAN+rVV10", "starting_structure": "a measured one from the Crystallography Open Database"}, "ground_state": {"method": "r²SCAN+rVV10", "program": "dft", "energy_above_hull_meV_per_atom": 276, "band_gap_eV": 4.36, "magnetic_order": "none"}, "notes_on_the_results": {"notes": ["Spin–orbit coupling doesn't change the gap in r²SCAN on this structure, and so is taken not to change HSE06's.", "The remaining notes are on the crystal's structure and ground state.", "Its volume ends 9% smaller than in the measured structure from which it began. The calculation leaves out thermal and zero-point expansion."]}, "run_times": {"this_property": ["HSE06 single point with band energies (54 atoms, 12 k-points, bands at 7 k-points): 30 s on 16 vCPUs (Intel Xeon).", "r²SCAN single point, 2 runs (54 atoms): 6 s (3×3×3 k-mesh) and 10 s (80 k-points) on 16 vCPUs (AMD EPYC).", "r²SCAN single point with band energies, 2 runs (54 atoms, 3×3×3 k-mesh): 12 s (bands at 52 k-points) and 56 s (bands at 94 k-points) on 16 vCPUs.", "r²SCAN+SOC single point with band energies (54 atoms, 3×3×3 k-mesh, with a search for the band edges over many further k-points): 16 s on 16 vCPUs (AMD EPYC).", "Together these used 35 vCPU-minutes.", "Of these, the runs added for a study of the band edges with spin–orbit coupling (methods run: r²SCAN, r²SCAN+SOC) used 27 vCPU-minutes.", "A calculation may also rest on runs that weren't added for it."]}}